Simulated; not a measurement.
{"kind": "the pinning of a ferroelectric domain wall by a point defect", "material": "ZrO₂", "phase": "the polar orthorhombic phase (Pca2₁), with its long axis a, its polar and spacer layers of oxygen stacked along b, and its polar axis c. Its non-polar parent is taken as the cubic fluorite", "condition": "on its own relaxed lattice", "wall": "180° wall on (010), with the tetragonal pattern reversed and the polar layers in register, which is locally Pbca", "domains": "B is A under the operation (a,b,−c) about a cation's site of the cubic fluorite. The tetragonal pattern is the oxygen columns' alternating shift along a.", "route": "As the wall moves, the threefold oxygens pass through the cations' plane, into the next tetrahedron along c. A layer that is half switched shears towards the monoclinic phase, and isn't counted as a form of this wall.", "defect": "Ta in place of Zr, with a charge of +1", "site": "at (0, 0, 0) of the non-polar parent's cell", "method": "Plane-wave PAW DFT at 0 K, with no applied field and no zero-point energy, in our DFT code, whose builds are named with the runs below. The main method is r²SCAN+rVV10, on whose forces the structures were relaxed. The periodic cell has 168 sites and two walls, and is 35 Å long. Its vectors are held at the clean cell's, midway through a step. The defect repeats every 7.3 Å along the wall, one to 54 Å², and every energy is for that area. A uniform background balances its charge, with no correction. Its images make a charged sheet, whose field can attract a wall that is more polarisable than a domain. One wall was put at 4 places, 5.1 Å apart. At each, the defect began on its own site, wherever the switching had carried that, and its diffusion wasn't searched. Deep in a domain the defect lies 11.4 Å or more from either wall. Each time DFT relaxed it, the learned potential PET-MAD then relaxed 11 shaken copies, and DFT tried the lowest other forms that it found, and those from the wall's other places, if any. PET-MAD also relaxed up to 8 starts each time with one nearby oxygen moved by about 1 Å. DFT tried up to three low forms from those, and any like forms from the other places, short of a hop, which lowered none of the structures. A wall's stated distance leaves out any slide or lean of under a fifth of a step. At its lowest place, the host's moves and any empty site count from a clean cell whose wall lies only about there, which can shift them by 0.1 Å or more. A climbing elastic band joins each place to the next. It began on the clean wall's path, and on another too where PET-MAD found a lower one from other orders of the moving rows. The values in r²SCAN, PBEsol, LDA and HSE06 are single points on the main method's structures, stretched to each one's own lattice, which tend to agree better than separate relaxations would. Our DFT code's energies are on a shifted 2×2×1 k-mesh, at a cutoff of 540 eV (510 in HSE06). Its search for lower electronic states was on for each of those points, which were closed shells, without spin.", "numerical_checks": "For 55 cases in AlN, GaN and ZnO, a cell of 1.5 or 2 times the area, with longer columns, changed 54 bindings by 0.012 eV on average (7% of their mean size, and 0.15 eV at most, though some under 0.04 eV rose by half or more), and one by 0.22 eV, or 46% (GaN's N vacancy with a charge of +3, which took another form in the wider cell). But the barrier through the defect, less the clean wall's, fell in 46 of the 47 that have one, on average by about 100% of its mean size, and in nine enough to change its sign. For three defects in PbTiO₃, at 2.25 times the area, those two changes were 27% and 87%. For six at HfO₂'s Pbca wall, at twice the area, they were 7% and 104%, and for a charged vacancy the second changed sign. At another of HfO₂'s (010) walls three bindings fell by 8 to 38%, most for a charged vacancy that had held the wall partway through a step. So barriers, and such bindings, hold only for the cell that is named. Other walls of fluorites, and the niobates, hadn't been compared so. In 16 cases VASP's bindings on the same structures differed by 4% on average. Three times as many shaken copies changed none of 15 defects in AlN, HfO₂ and PbTiO₃ by over 1 meV, but shakes can miss a lower form altogether. Only fluorites can have had such starts, and the method says if they did. ", "series": ["The 180° wall on (010), with the tetragonal pattern reversed and the polar layers in register, which is locally Pbca, moving so that the threefold oxygens pass through the cations' plane, into the next tetrahedron along c, in ZrO₂, on its own relaxed lattice, with a defect at (0, 0, 0) of the non-polar parent's cell, in a supercell of 168 sites, changing the defect", "The 180° wall on (010), with the tetragonal pattern reversed and the polar layers in register, which is locally Pbca, moving so that the threefold oxygens pass through the cations' plane, into the next tetrahedron along c, with Ta in place of a cation, with a charge of +1, at (0, 0, 0) of the non-polar parent's cell, in a supercell of 168 sites, changing the crystal"], "lab_check": "No measured wall energy, barrier or binding energy was found for HfO₂ or ZrO₂, so these values are unchecked. Of the first twelve 180° walls calculated in Hf₀.₅Zr₀.₅O₂, the main method's lowest is the one that is locally Pbca, which is the one that has been imaged (PMC8814215). That is a weak test, since earlier calculations agree. A preprint's line scans find more La at two of HfO₂'s walls than in the domains (arXiv:2603.15041), and our mark, set beforehand, was that La paired with a vacancy binds by over 0.05 eV at more than half of the walls. It does so at four of the six that were calculated, one of them by only 0.07 eV, and the other two give no binding, since the vacancy hops. That too is weak, as it tests only a sign, and our rule for telling a hop was settled after those runs.", "frame": "The wall lies in the xy plane, with the domain A above it and B below, and a step moves it upwards, so that B grows. From the non-polar parent, A's cations are shifted against its anions towards +x, and B's towards −x, and at a 90° wall both towards +z as well. A row is a line of atoms along x.", "meanings": "The binding energy is how far the lowest of the wall's places lies below the defect deep in the domain that it prefers. It's about zero or negative for a defect that repels the wall. The highest climb is the largest rise from any place to a later one as the wall passes, where steps beyond those calculated are taken to have the clean barrier.", "binding_energy_eV": {"r²SCAN+rVV10": -0.005, "r²SCAN": -0.006, "PBEsol": -0.005, "LDA": -0.005, "HSE06": -0.006}, "energy_deep_in_B_less_that_deep_in_A_eV": {"r²SCAN+rVV10": 0.001, "r²SCAN": 0.002, "PBEsol": 0.0, "LDA": -0.001, "HSE06": 0.002}, "clean_wall's_barrier_eV": {"r²SCAN+rVV10": 0.656, "r²SCAN": 0.688, "PBEsol": 0.65, "LDA": 0.69, "HSE06": 0.768}, "barrier_of_the_step_through_the_defect_upwards_and_downwards_eV": {"r²SCAN+rVV10": [0.783, 0.793], "r²SCAN": [0.806, 0.806], "PBEsol": [0.779, 0.79], "LDA": [0.831, 0.853], "HSE06": [0.894, 0.886]}, "highest_climb_to_pass_the_defect_upwards_and_downwards_eV": {"r²SCAN+rVV10": [0.823, 0.822], "r²SCAN": [0.851, 0.849], "PBEsol": [0.815, 0.815], "LDA": [0.862, 0.863], "HSE06": [0.94, 0.938]}, "agreement": "Every method puts the defect's binding energy to the wall within 0.02 of zero. The methods agree on the sign of the barrier of the step through the defect, as the mean of its two directions, less the clean wall's, and span 22% of the largest value. The methods agree on the sign of the highest climb to pass the defect, in the harder direction, less the clean wall's barrier, and span 6% of the largest value.", "as_the_wall_passes": {"states": ["defect deep in A", "wall 8.8 Å below the defect", "top of band 1", "wall 3.8 Å below the defect", "top of band 2", "wall 1.2 Å above the defect", "top of band 3", "wall 6.3 Å above the defect", "defect deep in B"], "energies_eV": {"r²SCAN+rVV10": [0.0, 0.005, 0.753, 0.04, 0.823, 0.03, 0.75, 0.008, 0.001], "r²SCAN": [0.0, 0.006, 0.793, 0.045, 0.851, 0.045, 0.796, 0.01, 0.002], "PBEsol": [0.0, 0.005, 0.746, 0.037, 0.815, 0.025, 0.741, 0.006, 0.0], "LDA": [0.0, 0.004, 0.78, 0.031, 0.862, 0.009, 0.766, 0.003, -0.001], "HSE06": [0.0, 0.006, 0.877, 0.046, 0.94, 0.054, 0.885, 0.011, 0.002]}}, "in_r²SCAN+rVV10": {"clean_wall_energy_mJ_per_m2": -23, "single_domain": {"lattice_Å": {"a": 5.271, "b": 5.06, "c": 5.083}, "change_of_polarisation_as_the_wall_passes_by_Berry_phases_µC_per_cm2": 132.8}, "deep_in_A": {"Ta in place of Zr": {"distances_to_the_nearest_counter_ions_Å": [1.91, 2.03, 2.03, 2.06, 2.07, 2.19, 2.2, 3.31], "Bader_charge": 3.04}, "furthest_move_of_a_host_atom": "O, by 0.14 Å"}, "deep_in_B": {"Ta in place of Zr": {"distances_to_the_nearest_counter_ions_Å": [1.91, 2.03, 2.03, 2.06, 2.07, 2.19, 2.2, 3.31], "Bader_charge": 3.04}, "furthest_move_of_a_host_atom": "O, by 0.14 Å"}, "at_the_lowest_of_the_wall's_places": {"Ta in place of Zr": {"distances_to_the_nearest_counter_ions_Å": [1.92, 2.03, 2.03, 2.06, 2.07, 2.19, 2.2, 3.31], "Bader_charge": 3.04}, "furthest_move_of_a_host_atom": "O, by 0.14 Å"}}, "from_the_last_filled_level_to_the_first_empty_one_on_the_k-mesh_deep_in_A_deep_in_B_and_at_the_lowest_place_eV": {"about": "The charged sheet bends the bands across this cell, which can narrow these by 1 eV or more, and in a squat cell its images can widen them. So they're neither the crystal's gap nor a lone defect's level.", "r²SCAN+rVV10": [4.06, 4.06, 4.07], "HSE06": [5.15, 5.15, 5.16], "with_the_walls_and_no_defect": {"r²SCAN+rVV10": 4.53, "HSE06": 5.66}}, "structure_in_r²SCAN+rVV10": {"about": "The atoms within 3.9 Å of the defect at the lowest of the wall's places, in Å from it.", "atoms": ["Ta 0.000 0.000 0.000", "O 0.647 -0.845 -1.592", "O -1.236 -1.317 0.922", "O 1.230 0.974 1.289", "O -1.741 0.491 -0.980", "O 0.640 1.713 -0.961", "O 1.235 -1.553 0.925", "O -1.240 1.238 1.326", "O -1.859 -2.134 -1.720", "Zr 2.527 2.304 -0.029", "Zr -2.532 2.313 -0.007", "O 3.256 0.530 -1.014", "Zr -2.536 -0.318 2.366", "Zr 2.549 -0.325 2.369", "O 0.723 -0.869 3.333", "Zr 0.011 -2.634 2.362", "Zr -0.002 2.641 2.370", "Zr -2.538 -0.338 -2.714", "O 0.748 -3.528 -1.026", "Zr 2.560 -0.326 -2.721", "Zr -0.005 2.625 -2.721", "Zr -0.012 -2.674 -2.711"]}, "run_times": ["r²SCAN+rVV10 relaxation of the unit cell in our DFT code, with starts or steps proposed by the learned potential PET-MAD, and its Berry phases (12 atoms): 42 s on 8 vCPUs (AMD EPYC).", "r²SCAN+rVV10 relaxations and elastic bands of a clean wall in our DFT code, with starts or steps proposed by the learned potential PET-MAD and a rough term for long-range fields (84 atoms): 971 s on 16 vCPUs (AMD EPYC).", "r²SCAN+rVV10 single points in our DFT code, with a search for lower electronic states, 3 runs (84 to 168 atoms): 196 to 1,007 s each on 16 vCPUs (AMD EPYC).", "r²SCAN+rVV10 relaxations and elastic bands of the clean wall in the defect's cell, in our DFT code, with starts or steps proposed by the learned potential PET-MAD (168 atoms): 1,750 s on 16 vCPUs (AMD EPYC).", "r²SCAN+rVV10 relaxations of the defect with the wall at one place, in our DFT code, with starts or steps proposed by the learned potential PET-MAD, 6 runs (168 atoms): 248 to 376 s each on 16 vCPUs (Intel Xeon).", "r²SCAN+rVV10 relaxations in our DFT code, where the defect's forms at the wall's places differed, from each other's: 16 s on 16 vCPUs (Intel Xeon).", "a search by the learned potential PET-MAD for forms of the defect with one anion moved far, and r²SCAN+rVV10 relaxations in our DFT code of any low ones, 6 runs: 71 to 109 s each on 16 vCPUs (AMD EPYC, Intel Xeon).", "r²SCAN+rVV10 elastic bands of one step of the wall, in our DFT code, with starts or steps proposed by the learned potential PET-MAD, 3 runs (168 atoms): 915 to 1,282 s each on 16 vCPUs (AMD EPYC, Intel Xeon).", "r²SCAN relaxation of the unit cell in our DFT code, with starts or steps proposed by the learned potential PET-MAD, and its Berry phases (12 atoms): 49 s on 8 vCPUs (AMD EPYC).", "r²SCAN single points in our DFT code, with a search for lower electronic states, 2 runs (168 atoms): 416 to 1,028 s each on 16 vCPUs (AMD EPYC, Intel Xeon).", "PBEsol relaxation of the unit cell in our DFT code, with starts or steps proposed by the learned potential PET-MAD, and its Berry phases (12 atoms): 51 s on 8 vCPUs (AMD EPYC).", "PBEsol single points in our DFT code, with a search for lower electronic states, 2 runs (168 atoms): 216 to 268 s each on 16 vCPUs (AMD EPYC, Intel Xeon).", "LDA relaxation of the unit cell in our DFT code, with starts or steps proposed by the learned potential PET-MAD, and its Berry phases (12 atoms): 42 s on 8 vCPUs (AMD EPYC).", "LDA single points in our DFT code, with a search for lower electronic states, 2 runs (168 atoms): 222 to 282 s each on 16 vCPUs (AMD EPYC, Intel Xeon).", "HSE06 relaxation of the unit cell in our DFT code, with starts or steps proposed by the learned potential PET-MAD (12 atoms): 51 s on 8 vCPUs (AMD EPYC).", "HSE06 single points in our DFT code, with a search for lower electronic states, 2 runs (168 atoms): 2,705 to 6,499 s each on 16 vCPUs (AMD EPYC)."]}